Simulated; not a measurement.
{"formula": "NaGaO2", "space_group": "Pna2_1", "property": "point defect", "of": {"defect": "interstitial Na"}, "method": {"name": "r²SCAN supercell at one k-point, searched from several starting structures in PBEsol, corrected for its size, and set against HSE06's band edges", "program": "VASP 6.6.1, with our DFT code for the band edges and the permittivity, and pydefect 0.10.1 for the correction"}, "notes": ["Charges from +1 to −1 were calculated, in a supercell of 64 atoms whose images lie 10.5 Å apart. There, at one mean-value k-point, away from Γ, VASP relaxed six defect structures with PBEsol, and then, with r²SCAN, the best at each charge that the defect held. A relaxation stops, often at its first step in the second functional, once it is predicted to gain under 4 meV more in the first or 8 meV in the second, and that gain is counted. One that runs out of steps may have up to 50 meV left. The size correction (after Kumagai and Oba) uses a static permittivity of 5.3 to 6.8 by axis.", "Only its likeliest places were calculated, so a lower one may have been missed. Only the nearest neighbours are listed, so longer bonds may be left out. HSE06 often makes so wide a gap too narrow, by a few tenths of an eV or, in the widest, by over 2 eV, so levels may lie further from one edge or both than is given, and one just inside the true gap may be missed. The edges' error also passes into the formation energies of charged states, and of those with a shallow or localised carrier.", "The remaining notes are on the crystal's structure and ground state.", "The gap in r²SCAN is typically 20 to 30% too narrow, by our tests."], "structure": {"cell": {"a": 5.516, "b": 7.189, "c": 5.284}, "sites": [["Na", "4a", 0.0673, 0.1225, 0], ["Ga", "4a", 0.0639, 0.6262, 0.0159], ["O", "4a", 0.0398, 0.5888, 0.3617], ["O", "4a", 0.1124, 0.1632, 0.4353]], "relaxed_in": "r²SCAN", "starting_structure": "a measured one from the Crystallography Open Database"}, "values": {"host_band_gap_eV": 4.66, "stable_charges": [1, 0], "transition_levels": [{"charges": "+1/0", "above_valence_band_eV": 4.53, "below_conduction_band_eV": 0.13, "kind": "shallow donor"}], "formation_energy_with_fermi_level_at_valence_band_top_eV": {"+1": -2.87, "0": 1.66}, "formation_energy_with_fermi_level_in_mid_gap_eV": -0.54, "growth_for_these_energies": {"favours_the_defect": "most", "chemical_potentials_from_elements_at_0_K_eV": {"Na": -0.31}, "in_equilibrium_with": ["solid Na₇Ga₁₃", "solid Na₈Ga₂O₇ from the Materials Project"]}, "opposite_growth": {"chemical_potentials_from_elements_at_0_K_eV": {"Na": -2.47}, "in_equilibrium_with": ["O₂ gas at 1000 K and 1 bar", "solid Ga₂O₃ from the Materials Project"], "adds_to_formation_energy_eV": 2.16}}, "ground_state": {"method": "r²SCAN", "program": "our DFT code", "energy_above_hull_meV_per_atom": 0, "magnetic_order": "none"}, "notes_on_the_results": {"notes": ["Aligned by the mean electrostatic potential, HSE06's valence-band top lies 0.76 eV below r²SCAN's, and its conduction-band bottom 0.34 eV above r²SCAN's, whose gap is 3.56 eV with the supercell's settings. Unless it is said below, a deep level stays put while those edges move, so its depth changes by that edge's shift.", "The level (+1/0) is shallow: no deeper state of its electron was found by a search that began in PBEsol, and a hydrogen-like model with a calculated band mass of 0.37 free-electron masses binds it by roughly 0.13 eV.", "At a charge of +1, it has 6 O at 2.22 to 2.46 Å, 2 Na at 2.28 to 2.49 Å and 1 Ga at 2.56 Å.", "From its element at 0 K, whatever else that would form, it costs 0.31 eV less.", "O₂ is taken as no richer than at 1000 K and 1 bar, and all else is at 0 K. With the Fermi level less than 2.87 eV above the valence-band top its energy is below zero, so it would form until it had pushed the Fermi level back."], "on_the_method": {"known_error": "This sort of defect wasn't checked systematically, but donors' levels deeper than 0.1 eV were 0.4 eV from measured ones on average, and anion vacancies' 0.6 eV; formation energies were 0.5 eV off for Schottky and Frenkel pairs, nearly all in halides, and a like calculation of neutral oxygen vacancies was 0.8 eV off."}}, "run_times": {"this_property": ["Our DFT code, r²SCAN single point (16 atoms, 48 k-points): 7 s on 4 vCPUs (AMD EPYC).", "Our DFT code, HSE06 single point with band energies (16 atoms, 36 k-points, bands at 1 k-point): 28 s on 16 vCPUs (Intel Xeon).", "Our DFT code, r²SCAN single point with band energies (16 atoms, 96 k-points, bands at 4 k-points): 17 s on 4 vCPUs (Intel Xeon 6975P-C).", "Our DFT code, r²SCAN DFPT Γ-point phonons, permittivity and Born charges with their ground state (16 atoms, 48 k-points, further k-points of its own for the field's response): 1.7 min on 4 vCPUs (Intel Xeon 6975P-C).", "pydefect, finite-size charge corrections, 6 runs: 2 s each on 4 vCPUs (Intel Xeon), summing to 12 s.", "Its runs, timed or not, include those on the perfect crystal, and any on an element, but not those behind its hull of competing phases."]}}